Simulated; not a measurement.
{"formula": "CaZr2Pt2", "space_group": "I4/mmm", "property": "Bader charges", "method": {"name": "r²SCAN, with Bader's analysis of the density", "program": "our DFT code", "known_error": "In our tests on over 100 crystals, our DFT code's and VASP's mean charges of an element differed by 0.01 e in the median, and by about 0.3 e at most, in perchlorates, where our DFT code's match a calculation with all the electrons."}, "notes": ["A Bader charge is not an oxidation state: in a salt it's usually smaller, and in an alloy it also counts how the atoms share the space.", "Our own script averages the atoms' charges, and gives any maximum of the density on a bond between two like atoms of a non-metal or metalloid to those atoms.", "Electrons between the atoms, as in an electride, count as an atom's unless the density has a maximum there.", "The values leave out spin–orbit coupling."], "values": {"mean_charges_e": {"Ca": 1.39, "Zr": 1.5, "Pt": -2.2}, "mean_basin_volumes_Å3": {"Ca": 15.3, "Zr": 16.2, "Pt": 33.8}}, "structure": {"cell": {"a": 4.652, "c": 10.659}, "sites": [["Ca", "2a", 0, 0, 0], ["Zr", "4d", 0, 0.5, 0.25], ["Pt", "4e", 0, 0, 0.3775]], "relaxed_in": "r²SCAN", "starting_structure": "a calculated one from the Open Quantum Materials Database"}, "ground_state": {"method": "r²SCAN", "program": "our DFT code", "energy_above_hull_meV_per_atom": 60, "magnetic_order": "none"}, "run_times": {"this_property": ["Our DFT code, r²SCAN single point with Bader charges (5 atoms, 864 k-points): 16 s on 4 vCPUs (Intel Xeon)."]}}